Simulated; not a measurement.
{"material": "amorphous Al₀.₅Y₀.₅O₁.₀₉N₀.₂₇ on 4H-SiC", "family": "amorphous insulators on GaN and silicon carbide", "design": {"channel": "4H-SiC", "host": "Al", "guest": "Y", "share": 0.5, "nitrogen": 0.2}, "what": "one cell of amorphous Al₀.₅Y₀.₅O₁.₀₉N₀.₂₇", "formula": "Al23Y23N12O51", "method": "Quenched from the melt with the learned potential PET-MAD, which also gave the vibrations, and relaxed with its cell in r²SCAN (our DFT code). The gap with vibrations is from one snapshot, so its difference from the gap at rest is noisy. A gap is at Γ. It passes over one filled level for every 20 anions, and up to as many empty ones that are spread over fewer than ten atoms. The optical permittivity is from r²SCAN in VASP.", "check_against_measurements": {"summary": "Barriers for holes were compared with 18 photoemission values from three groups, mostly of simple oxides on GaN. A change of insulator within one group's values was 0.63 eV off, against 1.03 eV for predicting no change, but among the metal oxides alone it was hardly better than predicting no change. Barriers for electrons failed the same check (1.6 eV off, no better than no change), and oxynitrides, the interface's own dipole and the other properties are unchecked.", "properties": {"barrier for holes": {"bar": "missed, with an error in a change of 0.63 eV, where 0.5 was allowed and predicting no change gives 1.03", "least_change_taken_as_resolved": "0.65 eV"}}, "failed": {"barrier for electrons": "an error in a change of 1.63 eV, against a bar of 0.50 and 1.60 for predicting no change"}}, "known_limit": "Against 12 measured cases on GaN and SiC, ten of this method's conduction edges were within about 0.8 eV, as often high as low. MgO's was about 3 eV too low, and that of an oxide of Al and Ti 1.5 eV too high. So a change in the barrier for electrons between insulators was no better than predicting none.", "caveats": ["By our own rule, a cell is partly crystallised if its cations' strongest Bragg peak is over half a perfect crystal's. Glassy ones have 0.15 to 0.4 of it, and some lie between.", "The hybrid's gaps of these glasses can miss those of real films by about 2 eV either way. Silica's is 9.9 eV against a measured 8.9 (Afanas'ev and Stesmans, 2000), and MgO's barriers on GaN are 2.3 eV for holes and 0.1 for electrons, against a measured 1.2 and 2.8 (Supardan and colleagues, 2019)."], "quench_ps": 13.8, "partly_crystallised": false, "density_g_cm3": 3.881, "optical_permittivity_zz": 3.429, "gap_ev": {"r2scan": 3.292, "hse06": 4.126, "dielectric_dependent_pbe0": 5.19, "dielectric_dependent_pbe0_with_vibrations": 5.089}, "cations": {"Al": {"anions_around": 4.043, "median_bond_angstrom": 1.802}, "Y": {"anions_around": 6.13, "median_bond_angstrom": 2.31}}, "largest_force_left_ev_angstrom": 0.034, "structure_from_learned_potential": {"lattice_angstrom": [[11.585, 0.0, 0.0], [0.0, 11.585, 0.0], [0.0, 0.0, 11.585]], "sites_fractional": [["Y", 0.9602, 0.8111, 0.7852], ["Al", 0.9737, 0.5038, 0.9113], ["Y", 0.1142, 0.7858, 0.464], ["O", 0.8281, 0.7598, 0.9068], ["Al", 0.3804, 0.2142, 0.1705], ["O", 0.0158, 0.6293, 0.8184], ["Al", 0.3839, 0.4984, 0.2668], ["O", 0.7149, 0.9617, 0.8022], ["O", 0.4699, 0.283, 0.4758], ["N", 0.8265, 0.287, 0.1083], ["O", 0.1774, 0.3823, 0.4421], ["Y", 0.4972, 0.4172, 0.0256], ["O", 0.6618, 0.3761, 0.9347], ["O", 0.6445, 0.4555, 0.156], ["O", 0.7218, 0.5736, 0.5965], ["O", 0.5794, 0.1573, 0.8298], ["Y", 0.1207, 0.0747, 0.2752], ["O", 0.4381, 0.5637, 0.1356], ["Al", 0.2988, 0.0058, 0.4558], ["Y", 0.906, 0.1554, 0.0101], ["Al", 0.1459, 0.208, 0.7943], ["Al", 0.6796, 0.2673, 0.8203], ["N", 0.8259, 0.1967, 0.82], ["Y", 0.7408, 0.5162, 0.7931], ["O", 0.4919, 0.6361, 0.5637], ["N", 0.725, 0.1857, 0.3476], ["O", 0.9792, 0.092, 0.4339], ["Al", 0.9159, 0.2839, 0.7172], ["Al", 0.6075, 0.0401, 0.7269], ["O", 0.9141, 0.3548, 0.3391], ["N", 0.2457, 0.7262, 0.0697], ["Y", 0.8364, 0.5041, 0.4556], ["N", 0.8398, 0.5301, 0.9867], ["O", 0.2387, 0.5345, 0.2837], ["Y", 0.0192, 0.2838, 0.474], ["O", 0.4443, 0.0332, 0.4682], ["Y", 0.5836, 0.3257, 0.304], ["O", 0.3236, 0.9951, 0.9722], ["Al", 0.4583, 0.6508, 0.8283], ["O", 0.3947, 0.5132, 0.8829], ["Al", 0.7319, 0.2308, 0.5041], ["Y", 0.2, 0.6613, 0.8764], ["O", 0.9114, 0.9811, 0.6678], ["O", 0.2519, 0.9401, 0.3288], ["O", 0.4802, 0.9635, 0.7605], ["N", 0.2662, 0.2984, 0.8354], ["Y", 0.2918, 0.2905, 0.555], ["Al", 0.8319, 0.6789, 0.0373], ["O", 0.4663, 0.7375, 0.9534], ["O", 0.6888, 0.3802, 0.4548], ["O", 0.1042, 0.4903, 0.0012], ["O", 0.4644, 0.7862, 0.1928], ["Al", 0.401, 0.6993, 0.0835], ["Y", 0.309, 0.9054, 0.1455], ["O", 0.9847, 0.7736, 0.597], ["O", 0.2314, 0.6303, 0.5053], ["O", 0.7926, 0.6529, 0.3371], ["O", 0.2281, 0.9179, 0.5632], ["O", 0.1803, 0.5105, 0.7448], ["N", 0.6083, 0.6622, 0.7863], ["O", 0.8546, 0.2875, 0.575], ["Y", 0.8286, 0.8702, 0.5261], ["Al", 0.6201, 0.6903, 0.6287], ["O", 0.3982, 0.253, 0.0215], ["O", 0.0836, 0.1912, 0.9419], ["Al", 0.8443, 0.2426, 0.2559], ["Y", 0.6128, 0.6469, 0.2368], ["Al", 0.9221, 0.7265, 0.2918], ["N", 0.9713, 0.8652, 0.3546], ["O", 0.7575, 0.9419, 0.3621], ["O", 0.2089, 0.1321, 0.4637], ["O", 0.0454, 0.6331, 0.3457], ["O", 0.5061, 0.5123, 0.3555], ["O", 0.4096, 0.3586, 0.212], ["Al", 0.3456, 0.6158, 0.6059], ["Y", 0.1326, 0.9875, 0.9457], ["Al", 0.3072, 0.4361, 0.7788], ["Y", 0.313, 0.8922, 0.7356], ["O", 0.9265, 0.1042, 0.2157], ["N", 0.0625, 0.2305, 0.6653], ["O", 0.1318, 0.9702, 0.1268], ["Y", 0.1194, 0.615, 0.1565], ["N", 0.3369, 0.7008, 0.7396], ["O", 0.9438, 0.7032, 0.1414], ["O", 0.6928, 0.7197, 0.0855], ["O", 0.6695, 0.8207, 0.5832], ["O", 0.0157, 0.504, 0.542], ["Al", 0.0375, 0.5173, 0.6942], ["Al", 0.7594, 0.4143, 0.0571], ["Al", 0.8433, 0.0419, 0.7904], ["Y", 0.3951, 0.1358, 0.8562], ["N", 0.9324, 0.4297, 0.7754], ["O", 0.4917, 0.1395, 0.2348], ["O", 0.3893, 0.1679, 0.6618], ["O", 0.2293, 0.1997, 0.1771], ["N", 0.6442, 0.1158, 0.5832], ["O", 0.1427, 0.8355, 0.8318], ["Al", 0.8917, 0.0049, 0.3309], ["Al", 0.4935, 0.1507, 0.556], ["O", 0.941, 0.9889, 0.8977], ["O", 0.6462, 0.3713, 0.7129], ["Al", 0.1471, 0.5301, 0.4218], ["Y", 0.6454, 0.8096, 0.9081], ["Y", 0.0793, 0.0477, 0.6033], ["Y", 0.2004, 0.3158, 0.0188], ["Y", 0.5547, 0.4522, 0.5611], ["Y", 0.6029, 0.0371, 0.3555], ["O", 0.1963, 0.0624, 0.7718], ["O", 0.3691, 0.4565, 0.6379]]}, "structure_after_r2scan": {"lattice_angstrom": [[11.623, -0.155, -0.048], [-0.155, 11.744, 0.311], [-0.048, 0.311, 11.448]], "sites_fractional": [["Y", 0.963, 0.8134, 0.7869], ["Al", 0.9724, 0.5006, 0.911], ["Y", 0.1221, 0.794, 0.4519], ["O", 0.8238, 0.7543, 0.8943], ["Al", 0.3803, 0.2196, 0.1674], ["O", 0.0137, 0.6289, 0.8112], ["Al", 0.3803, 0.4966, 0.263], ["O", 0.712, 0.9697, 0.8179], ["O", 0.4637, 0.2876, 0.4823], ["N", 0.832, 0.2866, 0.1037], ["O", 0.1664, 0.386, 0.462], ["Y", 0.4983, 0.4239, 0.0233], ["O", 0.6608, 0.3737, 0.9349], ["O", 0.6456, 0.451, 0.1545], ["O", 0.7234, 0.5747, 0.5913], ["O", 0.5754, 0.1596, 0.8348], ["Y", 0.1238, 0.0777, 0.2731], ["O", 0.4399, 0.567, 0.1319], ["Al", 0.2978, 0.014, 0.4618], ["Y", 0.908, 0.1566, 0.0116], ["Al", 0.1429, 0.2002, 0.7945], ["Al", 0.6795, 0.2673, 0.8244], ["N", 0.8233, 0.1947, 0.8235], ["Y", 0.7418, 0.5139, 0.7904], ["O", 0.4974, 0.6442, 0.5534], ["N", 0.7217, 0.1957, 0.3506], ["O", 0.9803, 0.068, 0.4379], ["Al", 0.9164, 0.2826, 0.7178], ["Al", 0.6068, 0.0469, 0.7378], ["O", 0.9188, 0.3507, 0.3383], ["N", 0.2435, 0.7272, 0.0711], ["Y", 0.8402, 0.4969, 0.4558], ["N", 0.8394, 0.5282, 0.983], ["O", 0.2368, 0.5271, 0.2858], ["Y", 0.02, 0.2652, 0.4723], ["O", 0.4439, 0.0394, 0.4661], ["Y", 0.5778, 0.3286, 0.3064], ["O", 0.324, 0.9991, 0.9874], ["Al", 0.4536, 0.6468, 0.8241], ["O", 0.3835, 0.5115, 0.8836], ["Al", 0.7289, 0.2372, 0.5076], ["Y", 0.1997, 0.6576, 0.8733], ["O", 0.9043, 0.9829, 0.6779], ["O", 0.2479, 0.9412, 0.3397], ["O", 0.4864, 0.9578, 0.7736], ["N", 0.2655, 0.2954, 0.817], ["Y", 0.288, 0.2893, 0.5688], ["Al", 0.8293, 0.6733, 0.0297], ["O", 0.4606, 0.7346, 0.944], ["O", 0.6854, 0.3828, 0.4556], ["O", 0.1053, 0.4893, 0.9986], ["O", 0.465, 0.7852, 0.1887], ["Al", 0.3988, 0.7027, 0.08], ["Y", 0.3092, 0.8996, 0.1569], ["O", 0.0091, 0.8158, 0.597], ["O", 0.2348, 0.6389, 0.496], ["O", 0.7937, 0.64, 0.327], ["O", 0.2331, 0.9214, 0.5703], ["O", 0.1787, 0.514, 0.7449], ["N", 0.6034, 0.6469, 0.7853], ["O", 0.8568, 0.2933, 0.5716], ["Y", 0.8382, 0.8808, 0.5274], ["Al", 0.6255, 0.6865, 0.6272], ["O", 0.397, 0.2606, 0.0155], ["O", 0.087, 0.1893, 0.9447], ["Al", 0.8438, 0.2449, 0.256], ["Y", 0.6131, 0.6415, 0.2327], ["Al", 0.9227, 0.719, 0.283], ["N", 0.9653, 0.8542, 0.3444], ["O", 0.7575, 0.9497, 0.3612], ["O", 0.2067, 0.1358, 0.4639], ["O", 0.0488, 0.6342, 0.3387], ["O", 0.5028, 0.5084, 0.3539], ["O", 0.406, 0.3622, 0.206], ["Al", 0.3505, 0.6247, 0.5962], ["Y", 0.1328, 0.9782, 0.9539], ["Al", 0.3032, 0.4402, 0.7725], ["Y", 0.3187, 0.892, 0.7414], ["O", 0.9294, 0.1073, 0.2173], ["N", 0.0536, 0.2169, 0.6669], ["O", 0.1333, 0.9674, 0.1375], ["Y", 0.1172, 0.6085, 0.1552], ["N", 0.3375, 0.7028, 0.7308], ["O", 0.9437, 0.6986, 0.1311], ["O", 0.6913, 0.7125, 0.0758], ["O", 0.6912, 0.817, 0.606], ["O", 0.0154, 0.527, 0.5428], ["Al", 0.0371, 0.5205, 0.6948], ["Al", 0.7587, 0.4108, 0.0565], ["Al", 0.8435, 0.0418, 0.7995], ["Y", 0.3919, 0.1357, 0.8607], ["N", 0.9355, 0.4246, 0.7768], ["O", 0.4925, 0.1502, 0.2368], ["O", 0.3837, 0.1507, 0.6619], ["O", 0.2295, 0.2039, 0.173], ["N", 0.6398, 0.1214, 0.588], ["O", 0.1454, 0.8336, 0.8368], ["Al", 0.8974, 0.9929, 0.3217], ["Al", 0.4895, 0.1518, 0.5566], ["O", 0.944, 0.9884, 0.9072], ["O", 0.6489, 0.3707, 0.7106], ["Al", 0.1448, 0.5337, 0.4275], ["Y", 0.6421, 0.8035, 0.8951], ["Y", 0.0797, 0.0308, 0.6126], ["Y", 0.2033, 0.3189, 0.0084], ["Y", 0.5532, 0.4569, 0.5572], ["Y", 0.6061, 0.0457, 0.3603], ["O", 0.1963, 0.0595, 0.7809], ["O", 0.3682, 0.4646, 0.6327]]}, "run_times": ["r²SCAN and HSE06 on the channel's crystal in our DFT code (8 atoms): 8 s on 16 vCPUs (Intel Xeon).", "melt, quench and vibrations of the glass with PET-MAD, 6 runs (109 atoms): 2,263 to 2,664 s each on 4 vCPUs (AMD EPYC).", "r²SCAN relaxation of the glass in our DFT code, 6 runs (109 atoms): 154 to 628 s each on 16 vCPUs (AMD EPYC, Intel Xeon).", "levels of the glass in our DFT code, once with HSE06 and twice with dielectric-dependent PBE0, 6 runs (109 atoms): 159 to 283 s each on 16 vCPUs (AMD EPYC).", "melt and quench of the insulator on the channel with PET-MAD, 10 runs (283 atoms): 1,010 to 1,632 s each on 16 vCPUs (AMD EPYC, Intel Xeon).", "r²SCAN relaxation of the stack in our DFT code, 10 runs (379 atoms): 180 to 387 s each on 16 vCPUs (AMD EPYC, Intel Xeon)."]}